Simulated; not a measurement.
{"series": "on AlN(10-10), with one NH₂ on each top Al and one H on each top N: AlMe₃ monomer loses one Me after another, the first as it arrives from the gas", "what_changes": "the number of ligands already lost", "about": "These values are gathered from the members' own records, and the series may have further members that aren't given here. A pair of members is compared in the methods that have both. The methods disagree on it if two put it in opposite orders, each by more than any stated margin, and it's otherwise too close to tell if one is within that margin. Signs are counted likewise. A percentage is null where the mean size is within the margin. Agreement between methods doesn't show that they're right.", "quantities": [{"quantity": "the barrier from the lowest earlier minimum on the surface to the saddle, in eV", "methods_and_checks": ["Plane-wave PAW DFT on slabs in the DFT code, with no zero-point terms. A learned potential proposed the structures, r²SCAN+rVV10 converged them, and any other method is a single point on those. This sort of step missed our check against measurements. Against 4 measured apparent activation energies, of silanes with silica's OH and of water with Al–CH₃, with zero-point terms added, r²SCAN+rVV10 was off by 0.27 eV on average (31% of their mean size), and too low in 2. On the same structures the error was 0.26 eV (30%) in HSE06-D3(BJ), 0.28 eV (33%) in rev-vdW-DF2, 0.48 eV (56%) in RPBE. Of 5 differences over 0.3 eV between those cases, r²SCAN+rVV10 had the right sign in 3, and was off by 0.45 eV (55%) on average. One reference was measured in supercritical CO₂, and one is our slope through two measured rates. No barrier of a metal precursor, or on a nitride, was checked. As a rough test of energies, one molecule's ligand exchanges in r²SCAN+rVV10 released this share of a whole cycle's measured heat, which includes the film's condensation: 72% for Al₂O₃. RPBE has no dispersion term, so can put a state that dispersion binds, as it does a large adsorbed molecule, far too high. The methods' agreement is therefore also counted without it."], "members": [{"member": "0", "note": "Its own record lists a doubt.", "r²SCAN+rVV10": 1.1, "HSE06-D3(BJ)": 1.15, "rev-vdW-DF2": 1.05, "RPBE": 0.94, "ωB97M-V": 1.28}, {"member": "1", "note": "Its own record lists a doubt. Its path starts with a bond already parted, so its barrier may be only a later part's.", "r²SCAN+rVV10": 1.55, "HSE06-D3(BJ)": 1.63, "rev-vdW-DF2": 1.49, "RPBE": 1.51, "ωB97M-V": 1.71}], "agreement": {"margin": 0.03, "all methods but RPBE": {"on_each_member's_sign": {"agree": 2, "disagree": 0}, "on_each_pair's_order": {"agree": 1, "disagree": 0}}, "all methods": {"on_each_member's_sign": {"agree": 2, "disagree": 0}, "on_each_pair's_order": {"agree": 1, "disagree": 0}}, "HSE06-D3(BJ) against r²SCAN+rVV10": {"on_each_member's_sign": {"agree": 2, "disagree": 0}, "on_each_pair's_order": {"agree": 1, "disagree": 0}, "mean_difference": 0.065, "mean_absolute_difference_as_percent_of_the_mean_size": 4.9, "mean_absolute_difference_in_changes_between_members_as_percent_of_their_mean_size": 6.7}, "rev-vdW-DF2 against r²SCAN+rVV10": {"on_each_member's_sign": {"agree": 2, "disagree": 0}, "on_each_pair's_order": {"agree": 1, "disagree": 0}, "mean_difference": -0.055, "mean_absolute_difference_as_percent_of_the_mean_size": 4.2, "mean_absolute_difference_in_changes_between_members_as_percent_of_their_mean_size": 2.2}, "ωB97M-V against r²SCAN+rVV10": {"on_each_member's_sign": {"agree": 2, "disagree": 0}, "on_each_pair's_order": {"agree": 1, "disagree": 0}, "mean_difference": 0.17, "mean_absolute_difference_as_percent_of_the_mean_size": 12.8, "mean_absolute_difference_in_changes_between_members_as_percent_of_their_mean_size": 4.4}, "RPBE against r²SCAN+rVV10": {"on_each_member's_sign": {"agree": 2, "disagree": 0}, "on_each_pair's_order": {"agree": 1, "disagree": 0}, "mean_difference": -0.1, "mean_absolute_difference_as_percent_of_the_mean_size": 7.5, "mean_absolute_difference_in_changes_between_members_as_percent_of_their_mean_size": 26.7}}}, {"quantity": "the largest rise on the whole way from the reactants to the products, any desorption included, in eV", "methods_and_checks": ["Plane-wave PAW DFT on slabs in the DFT code, with no zero-point terms. A learned potential proposed the structures, r²SCAN+rVV10 converged them, and any other method is a single point on those. This sort of step missed our check against measurements. Against 4 measured apparent activation energies, of silanes with silica's OH and of water with Al–CH₃, with zero-point terms added, r²SCAN+rVV10 was off by 0.27 eV on average (31% of their mean size), and too low in 2. On the same structures the error was 0.26 eV (30%) in HSE06-D3(BJ), 0.28 eV (33%) in rev-vdW-DF2, 0.48 eV (56%) in RPBE. Of 5 differences over 0.3 eV between those cases, r²SCAN+rVV10 had the right sign in 3, and was off by 0.45 eV (55%) on average. One reference was measured in supercritical CO₂, and one is our slope through two measured rates. No barrier of a metal precursor, or on a nitride, was checked. As a rough test of energies, one molecule's ligand exchanges in r²SCAN+rVV10 released this share of a whole cycle's measured heat, which includes the film's condensation: 72% for Al₂O₃. RPBE has no dispersion term, so can put a state that dispersion binds, as it does a large adsorbed molecule, far too high. The methods' agreement is therefore also counted without it."], "members": [{"member": "0", "note": "Its own record lists a doubt.", "r²SCAN+rVV10": 1.1, "HSE06-D3(BJ)": 1.15, "rev-vdW-DF2": 1.05, "RPBE": 0.94, "ωB97M-V": 1.28}, {"member": "1", "note": "Its own record lists a doubt. Its path starts with a bond already parted, so its barrier may be only a later part's.", "r²SCAN+rVV10": 1.55, "HSE06-D3(BJ)": 1.63, "rev-vdW-DF2": 1.49, "RPBE": 1.51, "ωB97M-V": 1.71}], "agreement": {"margin": 0.03, "all methods but RPBE": {"on_each_member's_sign": {"agree": 2, "disagree": 0}, "on_each_pair's_order": {"agree": 1, "disagree": 0}}, "all methods": {"on_each_member's_sign": {"agree": 2, "disagree": 0}, "on_each_pair's_order": {"agree": 1, "disagree": 0}}, "HSE06-D3(BJ) against r²SCAN+rVV10": {"on_each_member's_sign": {"agree": 2, "disagree": 0}, "on_each_pair's_order": {"agree": 1, "disagree": 0}, "mean_difference": 0.065, "mean_absolute_difference_as_percent_of_the_mean_size": 4.9, "mean_absolute_difference_in_changes_between_members_as_percent_of_their_mean_size": 6.7}, "rev-vdW-DF2 against r²SCAN+rVV10": {"on_each_member's_sign": {"agree": 2, "disagree": 0}, "on_each_pair's_order": {"agree": 1, "disagree": 0}, "mean_difference": -0.055, "mean_absolute_difference_as_percent_of_the_mean_size": 4.2, "mean_absolute_difference_in_changes_between_members_as_percent_of_their_mean_size": 2.2}, "ωB97M-V against r²SCAN+rVV10": {"on_each_member's_sign": {"agree": 2, "disagree": 0}, "on_each_pair's_order": {"agree": 1, "disagree": 0}, "mean_difference": 0.17, "mean_absolute_difference_as_percent_of_the_mean_size": 12.8, "mean_absolute_difference_in_changes_between_members_as_percent_of_their_mean_size": 4.4}, "RPBE against r²SCAN+rVV10": {"on_each_member's_sign": {"agree": 2, "disagree": 0}, "on_each_pair's_order": {"agree": 1, "disagree": 0}, "mean_difference": -0.1, "mean_absolute_difference_as_percent_of_the_mean_size": 7.5, "mean_absolute_difference_in_changes_between_members_as_percent_of_their_mean_size": 26.7}}}, {"quantity": "the reaction energy, in eV", "methods_and_checks": ["Plane-wave PAW DFT on slabs in the DFT code, with no zero-point terms. A learned potential proposed the structures, r²SCAN+rVV10 converged them, and any other method is a single point on those. This sort of step missed our check against measurements. Against 4 measured apparent activation energies, of silanes with silica's OH and of water with Al–CH₃, with zero-point terms added, r²SCAN+rVV10 was off by 0.27 eV on average (31% of their mean size), and too low in 2. On the same structures the error was 0.26 eV (30%) in HSE06-D3(BJ), 0.28 eV (33%) in rev-vdW-DF2, 0.48 eV (56%) in RPBE. Of 5 differences over 0.3 eV between those cases, r²SCAN+rVV10 had the right sign in 3, and was off by 0.45 eV (55%) on average. One reference was measured in supercritical CO₂, and one is our slope through two measured rates. No barrier of a metal precursor, or on a nitride, was checked. As a rough test of energies, one molecule's ligand exchanges in r²SCAN+rVV10 released this share of a whole cycle's measured heat, which includes the film's condensation: 72% for Al₂O₃. RPBE has no dispersion term, so can put a state that dispersion binds, as it does a large adsorbed molecule, far too high. The methods' agreement is therefore also counted without it."], "members": [{"member": "0", "note": "Its own record lists a doubt.", "r²SCAN+rVV10": -2.6, "HSE06-D3(BJ)": -2.7, "rev-vdW-DF2": -2.35, "RPBE": -1.39, "ωB97M-V": -2.61}, {"member": "1", "note": "Its own record lists a doubt. Its path starts with a bond already parted, so its barrier may be only a later part's.", "r²SCAN+rVV10": 0.33, "HSE06-D3(BJ)": 0.36, "rev-vdW-DF2": 0.16, "RPBE": -0.44, "ωB97M-V": 0.37}], "agreement": {"margin": 0.03, "all methods but RPBE": {"on_each_member's_sign": {"agree": 2, "disagree": 0}, "on_each_pair's_order": {"agree": 1, "disagree": 0}}, "all methods": {"on_each_member's_sign": {"agree": 1, "disagree": 1}, "on_each_pair's_order": {"agree": 1, "disagree": 0}}, "HSE06-D3(BJ) against r²SCAN+rVV10": {"on_each_member's_sign": {"agree": 2, "disagree": 0}, "on_each_pair's_order": {"agree": 1, "disagree": 0}, "mean_difference": -0.035, "mean_absolute_difference_as_percent_of_the_mean_size": 4.4, "mean_absolute_difference_in_changes_between_members_as_percent_of_their_mean_size": 4.4}, "rev-vdW-DF2 against r²SCAN+rVV10": {"on_each_member's_sign": {"agree": 2, "disagree": 0}, "on_each_pair's_order": {"agree": 1, "disagree": 0}, "mean_difference": 0.04, "mean_absolute_difference_as_percent_of_the_mean_size": 14.3, "mean_absolute_difference_in_changes_between_members_as_percent_of_their_mean_size": 14.3}, "ωB97M-V against r²SCAN+rVV10": {"on_each_member's_sign": {"agree": 2, "disagree": 0}, "on_each_pair's_order": {"agree": 1, "disagree": 0}, "mean_difference": 0.015, "mean_absolute_difference_as_percent_of_the_mean_size": 1.7, "mean_absolute_difference_in_changes_between_members_as_percent_of_their_mean_size": 1.7}, "RPBE against r²SCAN+rVV10": {"on_each_member's_sign": {"agree": 1, "disagree": 1}, "on_each_pair's_order": {"agree": 1, "disagree": 0}, "mean_difference": 0.22, "mean_absolute_difference_as_percent_of_the_mean_size": 67.6, "mean_absolute_difference_in_changes_between_members_as_percent_of_their_mean_size": 67.6}}}]}